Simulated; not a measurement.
{"formula": "Mg2PtGe", "space_group": "P2_1/m", "property": "electric field gradients and quadrupole couplings", "method": {"name": "r²SCAN", "program": "dft", "known_error": "These runs use's own PAW data, which differ from the ground state's."}, "notes": ["The gradients are for atoms at rest. Vzz is the tensor's principal value of largest size. A coupling is the size of eQVzz/h, for the isotope's tabulated quadrupole moment Q (Stone, IAEA, INDC(NDS)-0833, 2021). A site's number counts its element's sites in the structure's order.", "Spin–orbit coupling is left out, which can move the gradients at and beside Pt. In our tests it moved some heavy elements' by next to nothing, and Bi's in Bi₂Se₃ by over half.", "We haven't compared a gradient at Pt with measurement, so the known error doesn't cover it."], "caution": "Some of these results are doubtful; see the notes after them.", "structure": {"cell": {"a": 5.356, "b": 4.267, "c": 6.638, "beta": 109.19}, "sites": [["Mg", "2e", 0.1351, 0.25, 0.423], ["Mg", "2e", 0.2461, 0.25, 0.9171], ["Pt", "2e", 0.605, 0.25, 0.3237], ["Ge", "2e", 0.6743, 0.25, 0.7506]], "relaxed_in": "r²SCAN", "starting_structure": "a calculated one from the Alexandria database"}, "values": {"sites": {"Mg1": {"Vzz_1e21_V_per_m2": 1.51, "asymmetry": 0.71, "isotope": "25Mg", "quadrupole_coupling_size_MHz": 7.26, "highest_NQR_line_MHz": 2.02}, "Mg2": {"Vzz_1e21_V_per_m2": -0.92, "asymmetry": 0.09, "isotope": "25Mg", "quadrupole_coupling_size_MHz": 4.45, "highest_NQR_line_MHz": 1.33}, "Pt": {"Vzz_1e21_V_per_m2": 14.1, "asymmetry": 0.1, "Vzz_axis": "at 83° to its shortest bond (to Ge)"}, "Ge": {"Vzz_1e21_V_per_m2": 9.11, "asymmetry": 0.31, "isotope": "73Ge", "quadrupole_coupling_size_MHz": 43.2, "highest_NQR_line_MHz": 7.14}}}, "ground_state": {"method": "r²SCAN", "program": "dft", "energy_above_hull_meV_per_atom": 57, "magnetic_order": "none"}, "notes_on_the_results": {"notes": ["By Löwdin's projections in the DFT code, Pt's d orbitals hold 9.29 electrons, and dxy + dx²−y² − (dxz + dyz)/2 − dz² is −0.06, with z along the axis of Vzz. These counts move charge from anions to cations, so they compare only between sites with like neighbours, and to about 0.03 electron. A positive imbalance makes Vzz more positive, but uneven p orbitals, which aren't counted, often outweigh it.", "The gradient at Pt is what is left of large parts that cancel.", "At Mg1, Mg2 and Ge, a coarser mesh of k-points may change the gradient by up to a quarter, or by 0.04 × 10²¹ V/m² where it is small.", "The remaining notes are on the crystal's structure and ground state.", "Another structure of this formula, one built by analogy with a form of Mg₂PtSi, in space group P6_3/mmc, lies 46 meV per atom below the crystal."]}, "run_times": {"this_property": ["r²SCAN single point with electric field gradients (8 atoms, 2,808 k-points): 1.8 min on 16 vCPUs (Intel Xeon).", "r²SCAN single point with electric field gradients on a coarser k-mesh as a check (8 atoms, 1,260 k-points): 52 s on 4 vCPUs (Intel Xeon).", "r²SCAN single point (8 atoms, 616 k-points): 16 s on 16 vCPUs (AMD EPYC).", "Together these used 37 vCPU-minutes."]}}